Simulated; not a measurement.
{"formula": "HgTiVI6", "space_group": "P312", "property": "magnetic ground state among collinear orders", "method": {"name": "r²SCAN+U+rVV10 (U = 1.4 eV on Ti and 1 eV on V)", "program": "dft", "known_error": "On oxides and halides with a U in our tests, it told rightly whether a magnet has a net moment or is an antiferromagnet in 158 of 184, missed measured ordered moments by 0.3 μB on average, and gave an order to 10 of 11 that really have none. Its competing phases and elements may have used any of our builds. Put on one zero, their energies agreed within 0.13 meV per atom in nine of ten, but about one magnetic run in fifty ended in another state."}, "notes": ["The moments are spins alone, and a site's is that within a sphere whose radius is about 0.4 of its atom's shortest bond.", "The values with spin–orbit coupling rest on a further run, with no atom moved and the spins started along c. All the others leave it out.", "In our tests on five chlorides and bromides, the gap in r²SCAN with a U was up to 1.5 eV too narrow."], "caution": "Some of these results are doubtful; see the notes after them.", "structure": {"cell": {"a": 7.141, "c": 8.037}, "sites": [["Hg", "1a", 0, 0, 0], ["Ti", "1d", "1/3", "2/3", 0.5], ["V", "1f", "2/3", "1/3", 0.5], ["I", "6l", 0.0074, 0.3654, 0.2987]], "relaxed_in": "r²SCAN+U+rVV10 (U = 1.4 eV on Ti and 1 eV on V)", "starting_structure": "a calculated one from the Alexandria database"}, "values": {"magnetic_order": "ferromagnetic", "kind_of_order_is_decided_in_this_method": false, "net_moment_μB_per_formula_unit": 3.0, "magnetisation_T": 0.099, "site_moments_μB": {"Ti": 0.18, "V": 2.64}, "with_spin_orbit": {"sizes_of_spin_moments_μB": {"Ti": 0.19, "V": 2.64}, "net_spin_moment_μB_per_formula_unit": 3.01}, "without_it_on_the_same_k_points": {"sizes_of_spin_moments_μB": {"Ti": 0.18, "V": 2.64}, "net_spin_moment_μB_per_formula_unit": 3.0}, "list_of_orders": [{"order": "parallel spins", "energy_meV_per_magnetic_atom": 0}, {"order": "spins opposed in none of the V–V pairs at 7.14 Å and all at 8.04 Å", "energy_meV_per_magnetic_atom": 0.6}, {"order": "spins opposed in 1/3 of the V–V pairs at 7.14 Å and all at 8.04 Å", "energy_meV_per_magnetic_atom": 3.1}, {"order": "spins opposed in 2/3 of the V–V pairs at 7.14 Å and all at 8.04 Å", "energy_meV_per_magnetic_atom": 5.4}]}, "ground_state": {"method": "r²SCAN+U+rVV10", "program": "dft", "energy_above_hull_meV_per_atom": 146}, "notes_on_the_results": {"notes": ["By their coarse meshes of k-points, the list's energies can be several meV off.", "The crystal's relaxation began in space group C2 with 9 atoms in the primitive cell, and ended within 0.03 Å of the higher symmetry of space group P312.", "The crystal's strongest bonds, judged by their lengths, formed layers before its relaxation, and now form a three-dimensional network.", "The magnetic order is undecided, since the lowest states are too close to rank with confidence. One of them has opposed spins and no net moment, and the values are for another.", "This is the lowest state found from ten collinear starts. The list's distances and energies, per V, are from rougher runs with fewer k-points, on the structure relaxed from parallel spins. With the two compared states relaxed and with the full k-points, the best other state lies 0.6 meV per V higher. The gap depends on the order: in r²SCAN+U+rVV10 and on the same k-points, another state, with opposed spins and no net moment, has a gap that is 0.08 eV wider. The list leaves out further states, from +5.4 up.", "The electrons with a U may settle in several states, and this is the lowest that a search found in this cell."]}}